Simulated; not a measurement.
{"formula": "YF3", "space_group": "P6_3cm", "property": "electronic permittivity and Born charges", "method": {"name": "HSE06 perturbation theory, with the ions held, on the structure from r²SCAN", "program": "dft", "known_error": "In our tests of HSE06 on 19 crystals without moments, the electronic permittivity was typically 2% from the measured one, and at worst 35% too low."}, "notes": ["The indices and the reflectance, at normal incidence, hold well below the gap and above the vibrations, and the polarisability is by Clausius and Mossotti's relation. A single permittivity is a mean over directions, and the single index and the reflectance follow from the mean electronic permittivity. The principal indices are listed lowest first, and the birefringence is their spread.", "Tensors have x along a and y in the plane of a and b, and a Born tensor is that of the atom at its site's listed position, with a row for each direction of the field. An element's sites are numbered in the structure's order.", "The remaining notes are on the crystal's structure and ground state.", "The gap of a halide in r²SCAN is typically 25 to 35% too narrow, by our tests."], "caution": "Some of these results are doubtful; see the notes after them.", "structure": {"cell": {"a": 6.763, "c": 6.949}, "sites": [["Y", "6c", 0.3245, 0, 0], ["F", "2a", 0, 0, 0.0734], ["F", "4b", "1/3", "2/3", 0.4561], ["F", "6c", 0.2716, 0, 0.3311], ["F", "6c", 0.3852, 0, 0.6737]], "relaxed_in": "r²SCAN", "starting_structure": "a guess, made by putting other elements into another crystal's structure, and relaxing or resizing it with learned potentials"}, "values": {"electronic_permittivity": 2.56, "refractive_index": 1.6, "principal_refractive_indices": [1.594, 1.602, 1.602], "birefringence": 0.008, "reflectance_below_the_gap": 0.053, "electronic_polarisability_Å3_per_formula_unit": 3.74, "electronic_permittivity_tensor": [[2.57, 0, 0], [0, 2.57, 0], [0, 0, 2.54]], "born_charges_e": [{"site": "Y", "mean": 3.84, "tensor": [[3.97, 0, 0], [0, 3.73, 0], [0.14, 0, 3.82]]}, {"site": "F1", "mean": -1.27, "tensor": [[-1.51, 0, 0], [0, -1.51, 0], [0, 0, -0.79]]}, {"site": "F2", "mean": -1.27, "tensor": [[-1.54, -0.01, 0], [0.01, -1.54, 0], [0, 0, -0.74]]}, {"site": "F3", "mean": -1.28, "tensor": [[-0.95, 0, 0.17], [0, -1.38, 0], [0.16, 0, -1.52]]}, {"site": "F4", "mean": -1.28, "tensor": [[-1.34, 0, 0.23], [0, -0.97, 0], [0.21, 0, -1.54]]}]}, "measured": ["Measured on YF3 (Pnma): electronic permittivity 2.289 (along a, 295 K, polarized infrared reflectance).", "Measured on YF3 (Pnma): electronic permittivity 2.453 (along c, 295 K, polarized infrared reflectance).", "Measured on YF3 (Pnma): refractive index 1.46 (at 2500 nm)."], "ground_state": {"method": "r²SCAN", "program": "dft", "energy_above_hull_meV_per_atom": 29, "magnetic_order": "none"}, "notes_on_the_results": {"notes": ["The structure's stability wasn't tested in HSE06. In r²SCAN a vibration at Γ is imaginary, at 49i cm⁻¹.", "The remaining notes are on the crystal's structure and ground state.", "The crystal lies 29 meV per atom above another structure of this formula, a measured one (COD 4124705) in space group Pnma."]}, "run_times": {"this_property": ["HSE06 single point (24 atoms, 3×3×3 k-mesh): 28 s on 16 vCPUs (Intel Xeon).", "HSE06 DFPT permittivity and Born charges with their ground state (24 atoms, 3×3×3 k-mesh, further k-points of its own for the field's response): 59 s on 32 vCPUs (Intel Xeon).", "Together these used 39 vCPU-minutes."]}}